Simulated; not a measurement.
{"formula": "Co2FeGa", "space_group": "P4/mmm", "property": "relaxed structure and formation energy", "method": {"name": "r²SCAN", "program": "dft", "known_error": "On magnetic metals in our tests, it missed measured formation enthalpies by 0.08 eV per atom and volumes by 2% on average. Its competing phases and elements may have used any of our builds. Put on one zero, their energies agreed within 0.13 meV per atom in nine of ten, but about one magnetic run in fifty ended in another state."}, "notes": ["A learned potential took the relaxation's first steps, and DFT finished it. No distortion of lower symmetry was looked for, except any that an order of spins or orbitals brings, so the crystal may be unstable against one.", "The hull is built from a list of measured and predicted phases of these elements, in the same method. Most of those were relaxed by a learned potential and then loosely by DFT, which in a few left the potential's cell as it was.", "In our tests the cohesive energies of 22 transition metals missed by 0.4 eV per atom on average, and a compound carries its elements' errors in proportion.", "The states at the Fermi level are averaged over about 0.1 eV.", "r²SCAN puts the magnetic metals Cr, Fe and Co too low in energy beside many of their compounds, so one that has been made can seem unstable, most of all where that element is among its competing phases. In our tests, the formation energies of CoSb, Co₂P, Zr₂Co, HfCo₂, FeGe, FeSi and Cr₃Si lay about 0.1 to 0.2 eV per atom above measured ones, but those of Pt's alloys with Cr or Fe (CrPt₃, FePt, FePt₃ and Fe₃Pt) lay about as far below.", "r²SCAN can give a metal moments that are too large, or that the real one lacks, and can choose the wrong order."], "structure": {"cell": {"a": 2.889, "c": 5.583}, "sites": [["Co", "2g", 0, 0, 0.2432], ["Fe", "1c", 0.5, 0.5, 0], ["Ga", "1d", 0.5, 0.5, 0.5]], "relaxed_in": "r²SCAN", "before_relaxation": {"source": "a calculated one from the Open Quantum Materials Database", "space_group": "P4/mmm", "cell": {"a": 2.88, "c": 5.657}, "sites": [["Co", "2g", 0, 0, 0.2406], ["Fe", "1c", 0.5, 0.5, 0], ["Ga", "1d", 0.5, 0.5, 0.5]]}}, "values": {"formation_energy_eV_per_atom": -0.21, "energy_above_hull_meV_per_atom": 43, "cohesive_energy_eV_per_atom": 4.45, "band_gap_eV": 0.0, "states_at_fermi_level_per_eV_per_atom": 0.25, "unenhanced_sommerfeld_coefficient_mJ_per_K2_per_mol_of_atoms": 0.6, "density_g_per_cm3": 8.68, "volume_Å3_per_atom": 11.65, "magnetic_order": "antiferromagnetic", "kind_of_order_is_decided_in_this_method": true, "net_moment_μB_per_formula_unit": 0.0, "dimensions_of_bonding": 3, "is_polar": false, "nearest_neighbours_Å": {"Co–Fe": 2.45, "Co–Ga": 2.5}, "neighbours": {"Co": "4 Fe at 2.45 Å, 4 Ga at 2.50 Å and 6 Co (1 at 2.72, 1 at 2.87 and 4 at 2.89 Å)", "Fe": "8 Co at 2.45 Å, 2 Ga at 2.79 Å and 4 Fe at 2.89 Å", "Ga": "8 Co at 2.50 Å, 2 Fe at 2.79 Å and 4 Ga at 2.89 Å"}, "lowest_mixture_of_other_formulas": [{"formula": "Fe3Co8Ga5", "space_group": "R-3m", "share_of_atoms": 0.571, "formation_energy_eV_per_atom": -0.229, "structure_is_by_analogy": true}, {"formula": "Fe2Co3Ga", "space_group": "P-3m1", "share_of_atoms": 0.429, "formation_energy_eV_per_atom": -0.25, "structure_is_from": "Alexandria"}], "energy_above_that_mixture_meV_per_atom": 29}, "measured": ["Measured on Co2FeGa (Fm-3m): band gap 0 eV (metallic, no gap).", "Measured on Co2FeGa (Fm-3m): formation enthalpy -103.2 kJ/mol (powder, 298 K, high-temperature direct synthesis calorimetry).", "Measured on Co2FeGa (Fm-3m): formation enthalpy -103 kJ/mol, or -0.267 eV per atom (give or take 0.027, at 298 K, by direct synthesis calorimetry).", "Measured on Co2FeGa (Fm-3m): formation enthalpy -103 kJ/mol (give or take 0.027, at 298 K, by direct synthesis calorimetry).", "Measured on Co2FeGa (Fm-3m): net moment 1.26 μB/atom.", "Measured on Co2FeGa (Heusler): saturation moment per atom 1.26 μB.", "Measured on Co2FeGa (Fm-3m): saturation moment per atom 1.29 μB.", "Measured on GaFeCo2 (Fm-3m): volume 11.80 Å³/atom (diffraction)."], "notes_on_the_results": {"notes": ["The formation energy is relative to ferromagnetic fcc Co (lower in r²SCAN than its usual form), ferromagnetic bcc Fe and α-Ga.", "The crystal lies 43 meV per atom above another structure of this formula, a measured one (COD 1524168) in space group Fm-3m. That structure has a formation energy of −0.252 eV per atom and 11.4 Å³ per atom, and is listed with 4 atoms in its primitive cell. On its own mesh of k-points, that structure's gap is zero in r²SCAN."]}, "run_times": {"relaxation_and_ground_state": ["The learned potential PET-OMat, first guess at the structure, which DFT may not use (4 atoms): 12 s on 4 vCPUs (Intel Xeon).", "r²SCAN single point, 16 runs: from 7 s (4 atoms, 192 k-points, spin-polarised) to 21 s (8 atoms, 512 k-points, spin-polarised, light settings) on 4 vCPUs (AMD EPYC), summing to 3.3 min.", "r²SCAN single point, 4 runs (spin-polarised): from 9 s (8 atoms, 500 k-points, light settings) to 11 s (8 atoms, 2,312 k-points) on 16 vCPUs (AMD EPYC), summing to 40 s.", "r²SCAN relaxation (4 atoms, 810 k-points, spin-polarised, 6 steps): 17 s on 4 vCPUs (AMD EPYC).", "r²SCAN relaxation, 4 runs (spin-polarised): from 14 s (8 atoms, 392 k-points, 6 steps) to 21 s (4 atoms, 4,624 k-points, 7 steps) on 16 vCPUs (AMD EPYC), summing to 73 s.", "r²SCAN single point with band energies (8 atoms, 2,312 k-points, bands at 207 k-points, spin-polarised): 18 s on 16 vCPUs (AMD EPYC).", "Together these used 50 vCPU-minutes."]}}